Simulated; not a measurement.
{"formula": "AgCoSe4", "space_group": "P2/m", "property": "relaxed structure and formation energy", "method": {"name": "r²SCAN", "program": "dft", "known_error": "On compounds other than oxides and halides in our tests, it missed measured formation enthalpies by 0.06 eV per atom and volumes by 1.6% on average. Its competing phases and elements may have used any of our builds. Put on one zero, their energies agreed within 0.13 meV per atom in nine of ten, but about one magnetic run in fifty ended in another state."}, "notes": ["A learned potential took the relaxation's first steps, and DFT finished it. No distortion of lower symmetry was looked for, except any that an order of spins or orbitals brings, so the crystal may be unstable against one.", "The hull is built from a list of measured and predicted phases of these elements, in the same method. Most of those were relaxed by a learned potential and then loosely by DFT, which in a few left the potential's cell as it was.", "In our tests the cohesive energies of 22 transition metals missed by 0.4 eV per atom on average, and a compound carries its elements' errors in proportion.", "The states at the Fermi level are averaged over about 0.1 eV.", "A label such as Se1 counts that element's sites, in the structure's order.", "The formation energy is relative to fcc Ag, ferromagnetic fcc Co (lower in r²SCAN than its usual form) and trigonal Se.", "Our list of phases has no other structure of this formula, so none was compared.", "r²SCAN puts Cu's and Ag's filled d levels too high, so such a compound's gap is typically 0.6 to 1.1 eV too narrow, and can close."], "structure": {"cell": {"a": 4.816, "b": 3.645, "c": 7.087, "beta": 93.54}, "sites": [["Co", "1a", 0, 0, 0], ["Ag", "1f", 0, 0.5, 0.5], ["Se", "2m", 0.2187, 0, 0.3086], ["Se", "2n", 0.2844, 0.5, 0.8996]], "relaxed_in": "r²SCAN", "before_relaxation": {"source": "a guess, made by putting other elements into a known structure and scaling its cell", "space_group": "P2/m", "cell": {"a": 4.829, "b": 3.703, "c": 7.195, "beta": 90.52}, "sites": [["Co", "1a", 0, 0, 0], ["Ag", "1f", 0, 0.5, 0.5], ["Se", "2m", 0.2071, 0, 0.3022], ["Se", "2n", 0.2885, 0.5, 0.9]]}}, "values": {"formation_energy_eV_per_atom": -0.163, "energy_above_hull_meV_per_atom": 49, "cohesive_energy_eV_per_atom": 3.11, "band_gap_eV": 0.0, "states_at_fermi_level_per_eV_per_atom": 0.2, "unenhanced_sommerfeld_coefficient_mJ_per_K2_per_mol_of_atoms": 0.48, "density_g_per_cm3": 6.45, "volume_Å3_per_atom": 20.7, "magnetic_order": "none", "dimensions_of_bonding": 3, "is_polar": false, "nearest_neighbours_Å": {"Co–Se": 2.37, "Ag–Se": 2.54}, "neighbours": {"Co": "6 Se (2 at 2.37 and 4 at 2.41 Å) [CoSe₆ octahedron, angles 82 to 98°]", "Ag": "6 Se (4 at 2.54 and 2 at 3.07 Å)", "Se1": "1 Co at 2.37 Å and 2 Ag at 2.54 Å", "Se2": "2 Co at 2.41 Å, 1 Se at 2.44 Å and 1 Ag at 3.07 Å"}, "shortest_distances_of_other_pairs_Å": {"Co–Co": 3.65, "Ag–Ag": 3.65, "Co–Ag": 3.98}, "lowest_mixture_of_other_formulas": [{"formula": "AgSe2", "space_group": "Pnnm", "share_of_atoms": 0.5, "formation_energy_eV_per_atom": -0.088, "structure_is_by_analogy": true}, {"formula": "CoSe2", "space_group": "Pnnm", "share_of_atoms": 0.5, "formation_energy_eV_per_atom": -0.335, "structure_is_from": "the Materials Project"}], "energy_above_that_mixture_meV_per_atom": 49}, "notes_on_the_results": {"notes": ["Through its 6 Se, Co shares edges with 2 Co and 4 Ag. Through its 6 Se, Ag shares edges with 4 Co and 2 Ag.", "No lower state came from starting with parallel or opposed spins.", "It has no gap, as the valence and conduction bands overlap, by at least 0.42 eV."]}, "run_times": {"relaxation_and_ground_state": ["The learned potential PET-OMat, first guess at the structure, which DFT may not use (6 atoms): 11 s on 4 vCPUs (AMD EPYC).", "r²SCAN single point, 11 runs (6 atoms): from 12 s (336 k-points, light settings) to 35 s (336 k-points, spin-polarised, light settings) on 4 vCPUs (AMD EPYC), summing to 4.2 min.", "r²SCAN single point, 7 runs (12 atoms, spin-polarised, light settings): from 16 s (189 k-points) to 19 s (175 k-points) on 16 vCPUs (AMD EPYC), summing to 2.0 min.", "r²SCAN relaxation (6 atoms, 320 k-points, 6 steps): 11 s on 16 vCPUs (AMD EPYC).", "r²SCAN single point with band energies, 2 runs (6 atoms, 336 k-points): 14 s (bands at 481 k-points) and 23 s (bands at 1,638 k-points) on 16 vCPUs (AMD EPYC).", "r²SCAN single point with band energies (6 atoms, 336 k-points, bands at 20 k-points): 13 s on 4 vCPUs (AMD EPYC).", "Together these used 64 vCPU-minutes."]}}